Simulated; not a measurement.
{"formula": "Zr4Co3Rh", "space_group": "Pm", "property": "surface energy and work function", "of": {"face": "(1 0 0)", "terminations": ["Zr, with Co at 0.16 Å beneath it as cut", "ZrCo, with Co at 0.95 Å beneath it as cut"]}, "method": {"name": "r²SCAN on a slab", "program": "dft", "known_error": "In our r²SCAN tests on four faces of Fe and Ni, work functions were 0.25 to 1.0 eV too low, and Fe's mean surface energy matched measurement; other magnets' are untested."}, "notes": ["The slab was started in the crystal's magnetic order, and no other was tried at the face.", "The surface stress is rough: in our test on one face of a metal, it went from 0.8 to 1.9 N/m with the mesh and the thickness.", "The moments are sizes, for each element's outermost atoms, however deep those lie. Each is within a sphere whose radius is about 0.4 of its atom's shortest bond, so a change in that bond at the face changes the value by that alone.", "The cut breaks 23.0 Zr–Zr (3.40 to 3.49 Å), 19.2 Zr–Co (2.53 to 2.79 Å), 7.7 Co–Co (2.76 Å) and 3.8 Zr–Rh (2.62 Å) bonds per nm², for the two new faces together.", "The slab's two sides differ, so its energy and stress are their means, and any pair of numbers is in the order of the terminations.", "The slab is bare and stoichiometric. A learned potential (PET-OMat) chose its cut and starting positions, from which r²SCAN relaxed it, with its middle held. A reconstruction may have been missed, and no other thickness was tried.", "The remaining notes are on the crystal's structure and ground state.", "r²SCAN puts the magnetic metals Cr, Fe and Co too low in energy beside many of their compounds, so one that has been made can seem unstable, most of all where that element is among its competing phases.", "r²SCAN can give a metal moments that are too large, or that the real one lacks, and can choose the wrong order."], "values": {"mean_surface_energy_J_per_m2": 1.92, "work_function_eV": [3.84, 3.82], "mean_tensile_surface_stress_averaged_over_directions_N_per_m": 2.0, "outer_atoms_move_out_from_slab_middle_A": [{"Zr": -0.21}, {"Co": -0.16, "Zr": -0.09}], "moment_within_spheres_of_topmost_atoms_μB": [{"Co": 1.04}, {"Co": 0.89}], "their_moment_within_spheres_in_the_crystal_μB": [{"Co": 0.92}, {"Co": 0.67}]}, "structure": {"cell": {"a": 5.133, "b": 4.313, "c": 6.047, "beta": 90.83}, "sites": [["Zr", "1a", 0, 0, 0], ["Zr", "1a", 0.2354, 0, 0.5149], ["Zr", "1b", 0.507, 0.5, 0.1501], ["Zr", "1b", 0.7204, 0.5, 0.6593], ["Co", "1a", 0.5223, 0, 0.8788], ["Co", "1a", 0.7, 0, 0.3801], ["Co", "1b", 0.2045, 0.5, 0.7863], ["Rh", "1b", 0.0252, 0.5, 0.2868]], "relaxed_in": "r²SCAN", "starting_structure": "a calculated one from the Open Quantum Materials Database", "slab": {"atoms": 24, "thickness_A": 15.4, "surface_cell": {"a": 4.31, "b": 6.05, "gamma": 90.0}}}, "ground_state": {"method": "r²SCAN", "program": "dft", "energy_above_hull_meV_per_atom": 104, "magnetic_order": "ferrimagnetic"}, "notes_on_the_results": {"notes": ["Another cut of this face gives 1.84 J/m², as the mean of its two sides."]}, "run_times": {"this_property": ["The learned potential PET-OMat, first guess at the structure, which DFT may not use (8 atoms): 8 s on 4 vCPUs (AMD EPYC).", "The learned potential PET-OMat, screening and relaxations of candidate slabs, 3 runs (at most 96 atoms): from 41 s (1 face) to 3.9 min (15 faces) on 16 vCPUs, summing to 5.6 min.", "r²SCAN relaxation in a fixed cell, 5 runs (spin-polarised, cell with vacuum): from 88 s (16 atoms, 72 k-points, 6 steps) to 18 min (40 atoms, 32 k-points, 6 steps) on 16 vCPUs, summing to 37 min.", "r²SCAN single point, 9 runs (spin-polarised): from 45 s (8 atoms, 1,573 k-points) to 5.5 min (24 atoms, 117 k-points, cell with vacuum) on 16 vCPUs, summing to 28 min.", "Together these used 19 vCPU-hours.", "These runs were for 5 cuts of its faces together."]}}